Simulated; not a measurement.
{"formula": "PbUBr6", "space_group": "C2/c", "property": "orbital make-up of the electronic states", "method": {"name": "r²SCAN+rVV10, with Löwdin's projections of the states", "program": "our DFT code", "known_error": "In our tests on 61 crystals, our DFT code and VASP agreed within 0.05 eV on a centre and 1 point on a share nine times in ten, but another choice of orbitals often changes a share by 10 to 60% of itself, and typically moves a centre by 0.1 eV, or by 0.3 for an early metal's d and 0.7 for a metal's p."}, "notes": ["Our DFT code projects the states on free atoms' orbitals, made orthogonal by Löwdin's method, and our own script averages over energy, so counts and shares are approximate.", "A shell's centre is the mean energy of the middle 80% of its filled states, over all its element's atoms, and its marks are the means around their 10% and 90% points. Its count includes its share of the bonds, so a formally empty shell has one too.", "Energies are from the valence-band top, and states are counted down to −12 eV, or −17 for Pb 6s, Pb 6p, U 6d and Br 4p. A shell may have gaps between its marks, so its centre is a mean and needn't be a level. Weight in a distant band can pull a mark far out, and the centre too.", "In reality the 5f states of U are much changed by spin–orbit coupling and by correlation, which are left out, so their figures are only a rough guide.", "The shares of the highest filled and the lowest empty state are means over any states that are degenerate with them. Those within 0.3 eV can differ, since a flatter band nearby can outweigh that state.", "The rest of the states lies in shells that aren't named, such as most elements' outer s, or in no orbital, as between the atoms. Most metals' empty p shells aren't projected on, so their neighbours' counts and shares take in part of that weight.", "The d shell of U is wide enough to take in part of the neighbours' states, so its weight in the filled states can be too high.", "These states are calculated without spin–orbit coupling, which would split Br 4p and Pb 6p, and could mix or swap the make-up of the band edges.", "The remaining notes are on the crystal's structure and ground state.", "A partly filled 5f shell has several states in r²SCAN, and a calculation can end in one that is up to 0.1 eV per atom above the lowest, with another gap and another ranking of the magnetic orders.", "The ground state's moments on uranium are the spins alone, without the orbital moments that spin–orbit coupling brings. The real moments on uranium, and their order, may be quite different, or they may vanish.", "r²SCAN puts the filled 5f levels of uranium too high and the empty ones too low, so the real gap may be much wider than r²SCAN's, as it was by 1.5 to 2 eV in our tests of three dioxides.", "The ground state's two gaps alone don't show whether spin–orbit coupling has inverted the bands.", "With spin–orbit coupling a gap in r²SCAN+rVV10 is usually too narrow, unless the bands are inverted, so it needn't be nearer the real one than the gap without.", "r²SCAN+rVV10 can choose the wrong magnetic order, or give one to a crystal that really has none."], "caution": "The crystal's structure or ground state is in some doubt; see the notes after the results.", "values": {"filled_shells": {"Pb 6s": {"electrons_per_atom": 2.0, "centre_eV": -7.06, "lower_mark_eV": -8.3, "upper_mark_eV": -1.3}, "Pb 6p": {"electrons_per_atom": 1.3, "centre_eV": null, "lower_mark_eV": null, "upper_mark_eV": -2.5}, "U 6d": {"electrons_per_atom": 2.2, "centre_eV": null, "lower_mark_eV": null, "upper_mark_eV": -2.1}, "U 5f": {"electrons_per_atom": 2.8, "centre_eV": -0.73, "lower_mark_eV": -2.4, "upper_mark_eV": 0.0}, "Br 4p": {"electrons_per_atom": 5.2, "centre_eV": -2.48, "lower_mark_eV": -3.7, "upper_mark_eV": -1.5}}, "shares_within_0.3_eV_of_the_valence_band_top_percent": {"U 5f": 86, "Br 4p": 13}, "shares_within_0.3_eV_of_the_conduction_band_bottom_percent": {"U 5f": 92, "Br 4p": 7, "Pb 6p": 1}, "shares_of_the_highest_filled_state_percent": {"U 5f": 78, "Br 4p": 20, "Pb 6s": 1, "the rest": 1}, "shares_of_the_lowest_empty_state_percent": {"U 5f": 92, "Br 4p": 8}, "other_spins_edge_below_the_valence_band_top_eV": 1.1, "other_spins_edge_above_the_conduction_band_bottom_eV": 0.86, "top_and_bottom_have_opposite_spins": false}, "structure": {"cell": {"a": 7.457, "b": 12.655, "c": 12.734, "beta": 101.06}, "sites": [["Pb", "4e", 0, 0.078, 0.25], ["U", "4e", 0, 0.416, 0.25], ["Br", "8f", 0.1116, 0.2622, 0.1216], ["Br", "8f", 0.1127, 0.4257, 0.6264], ["Br", "8f", 0.1473, 0.0853, 0.6208]], "relaxed_in": "r²SCAN+rVV10", "starting_structure": "a guess, made by putting other elements into another crystal's structure, and relaxing or resizing it with learned potentials"}, "ground_state": {"method": "r²SCAN+rVV10", "program": "our DFT code", "energy_above_hull_meV_per_atom": 20, "magnetic_order": "ferromagnetic", "kind_of_order_is_decided_in_this_method": false}, "notes_on_the_results": {"notes": ["Part of Pb 6p lies far down, among the s bands, which pull its lower mark down to −14.2 eV, and can pull its centre too, which comes out at −4.41 eV, so neither is given as a value.", "Part of U 6d lies far down, among the s bands, which pull its lower mark down to −14.8 eV, and can pull its centre too, which comes out at −4.78 eV, so neither is given as a value.", "The remaining notes are on the crystal's structure and ground state.", "The magnetic order is undecided, since the lowest states are too close to rank with confidence.", "The magnetic order is in doubt, since the runs that ranked the orders may have filled the orbitals differently."]}, "run_times": {"this_property": ["Our DFT code, r²SCAN+rVV10 single point with density of states (16 atoms, 75 k-points, 405-point k-mesh for the density of states, spin-polarised): 2.7 min on 16 vCPUs (AMD EPYC)."]}}